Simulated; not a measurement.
{"property": "XPS core-level shifts at a defect", "host": "wurtzite GaN", "formula": "GaN", "space_group": "P6_3mc", "defect": "Cd on a site of Ga next to Sn on a site of Ga", "symbol": "Cd_Ga–Sn_Ga(0)", "charge": 0, "series": ["Core-level shifts of Cd in wurtzite GaN", "Core-level shifts of Sn in wurtzite GaN", "Core-level shifts of the host's atoms around a guest on a site of Ga next to Sn on a site of Ga in wurtzite GaN"], "method": "Every value is calculated by DFT, and not measured, in the plane-wave PAW program VASP 6.6.1. The cell has 156 sites, on a lattice from r²SCAN in our DFT code, with one mean-value k-point, a cutoff of 410 eV, a finer grid for the density than usual and the PAW files Cd, Ga_d_GW, N and Sn_d. The start is the lowest state of this charge in an earlier search of many sites, shapes and spins, in r²SCAN and HSE06. Its relaxation is in the meta-GGA r²SCAN, as a closed shell. That state's bonds, charges and core levels are used to choose at most three atoms, within 5.5 Å of the defect. On that structure, r²SCAN, the screened hybrid HSE06 and the GGA PBEsol give each one's binding energy as the difference of two total energies (ΔSCF), without and with a whole core hole. Its electron leaves the cell, the valence electrons relax, and the atoms and the other core electrons are held. The hole has no spin, and there is no spin–orbit coupling. Such an energy holds a constant of the PAW file, so only its shift is given, from a reference in the same supercell. Our own code aligns each cell with the perfect one by its far atoms' core levels, and takes out the potential of a charged defect's images, as Kumagai and Oba's point charges (Phys. Rev. B 89, 195205) in the crystal's calculated static permittivity. Bader charges are from critic2, with the smooth valence density summed in the whole density's basins, so they can differ from all-electron ones. The warm-ups start from neutral atoms' density, which in a charged cell draws a harmless warning from VASP's mixer (BRMIX).", "definitions": "A positive shift is to a higher binding energy. It's that between two peaks of one sample, with one Fermi level, in the limit of few defects. A defect that moves the Fermi level also moves all the peaks together, which isn't counted. A charged defect's own potential is counted, with no screening by free carriers or by a nearby defect of the other sign. The initial-state part is from the Kohn–Sham core level in the ground state, and the screening part is the rest, which is negative where the electrons screen the hole better than at the reference. The final state is the one that an SCF with a closed shell reached, and there are no satellites, widths or intensities. Few atoms lie beside a dilute defect, so a shift doesn't show that its peak could be seen. A small v is a vacancy.", "lab_check": "This method missed its lab check, whose mark was a mean miss of 25%. On 36 shifts of a host's atom with one or two known bonds changed, r²SCAN's mean miss was 0.63 eV, or 56% of the measured shifts' mean size (59% in HSE06 and 52% in PBEsol). Of the 34 that were measured at 0.3 eV or more, it gave 33 the right sign and 1 almost no shift, but it gave the smaller shift of Si–H in silicon the wrong sign. All are lines of O, C, Si, Ge or As, so no metal's line was checked, and none was measured at a lone defect in a bulk crystal. They are of the same bond at a surface, at an interface or in a film, where its strain, screening and charge differ. Our shift was too large in 13 of the 14 where our defect was charged (mostly O–H), and too small in 15 of the 22 where it was neutral. On 6 shifts between two forms of a guest, mostly in heavily doped or implanted samples, r²SCAN's mean miss was 2.55 eV (89%), with every sign right. Most of that miss is from two shifts in SiO₂ between forms of opposite charge, which it made about 2.5 times too large.", "known_error": "In our tests in r²SCAN, a cell about twice as large moved 35 shifts at 16 charged defects by a mean 0.02 eV (1.5% of their mean size) and at most 0.08, and 12 shifts at 6 neutral ones by a mean 0.04 eV (6%) and at most 0.15, at a deep defect in silicon. A cutoff of 600 eV with harder PAW files for the light elements moved 20 shifts by a mean 0.01 eV (0.7%). Like atoms' core levels in the perfect cells differ by up to 0.04 eV, and mostly by under 0.01, so a shift of under 0.1 eV means little. Searching 61 defects again, with three times the random moves, found a lower state at 7 of their 183 stable charges (4%).", "lines": [{"line": "Cd 3d", "atom": "Cd1", "which": "the defect's own Cd", "neighbours_in_r²SCAN": "4 N at 2.16 to 2.21 Å", "Bader_charge_in_r²SCAN_e": 0.98, "against": "the line of Cd_Ga(-1) in the same crystal", "shift_eV": {"r²SCAN": 0.46, "HSE06": 0.47, "PBEsol": 0.45}, "agreement_between_methods": "The three methods agree on the sign. They span 0.02 eV, or 4% of their mean size.", "parts_in_r²SCAN_eV": {"initial_state": 0.47, "screening": -0.01}, "alignment_and_images_included_in_r²SCAN_eV": 0.42, "reference_sites_in_r²SCAN": [{"neighbours": "4 N at 2.18 Å", "Bader_charge_e": 0.98}]}, {"line": "Sn 3d", "atom": "Sn2", "which": "the defect's own Sn", "neighbours_in_r²SCAN": "4 N at 2.01 to 2.05 Å", "Bader_charge_in_r²SCAN_e": 2.0, "against": "the line of Sn_Ga(+1) in the same crystal", "shift_eV": {"r²SCAN": -0.5, "HSE06": -0.5, "PBEsol": -0.49}, "agreement_between_methods": "The three methods agree on the sign. They span 0.01 eV, or 2% of their mean size.", "parts_in_r²SCAN_eV": {"initial_state": -0.5, "screening": 0.0}, "alignment_and_images_included_in_r²SCAN_eV": -0.34, "reference_sites_in_r²SCAN": [{"neighbours": "4 N at 2.04 to 2.05 Å", "Bader_charge_e": 2.0}]}, {"line": "N 1s", "atom": "N3", "which": "the N whose bonds the defect changes most, or one of several such, which is on or near a site of its own, 2.0 Å from the nearest part of the defect", "neighbours_in_r²SCAN": "2 Ga at 1.91 Å, 1 Sn at 2.01 Å and 1 Cd at 2.21 Å", "Bader_charge_in_r²SCAN_e": -1.58, "against": "the line of N in the perfect crystal", "shift_eV": {"r²SCAN": -0.22, "HSE06": -0.2, "PBEsol": -0.21}, "agreement_between_methods": "The three methods agree on the sign. They span 0.02 eV, or 10% of their mean size.", "parts_in_r²SCAN_eV": {"initial_state": -0.13, "screening": -0.09}, "alignment_and_images_included_in_r²SCAN_eV": 0.08, "reference_sites_in_r²SCAN": [{"neighbours": "4 Ga at 1.95 Å", "Bader_charge_e": -1.61}]}], "structure_in_r²SCAN": {"shape": "One Cd lies on a 4-fold site of Ga, with 4 N at 2.16 to 2.21 Å. One Sn lies on a 4-fold site of Ga, with 4 N at 2.01 to 2.05 Å. Those two atoms are 3.27 Å apart.", "largest_force_eV_per_Å": 0.03, "triplet_above_the_closed_shell_at_this_structure_and_k_point_eV": 2.98, "nearest_and_most_shifted_atoms": {"columns": "atom, x, y and z (Å from the defect's middle), Bader charge (e), and initial-state shift (eV; Cd 3d, Ga 2p, N 1s and Sn 3d) from its own site in the perfect crystal, or for one of the defect's own atoms from its reference", "rows": ["Cd1 -0.824 0.475 1.332 +0.98 +0.47", "Sn2 0.824 -0.475 -1.332 +2.00 -0.50", "N3 1.001 -0.576 0.667 -1.58 -0.13", "N4 2.496 0.503 -1.998 -1.60 +0.44", "N5 0.810 -2.412 -1.998 -1.60 +0.44", "N6 -0.864 0.500 -1.972 -1.59 +0.50", "N7 -0.781 0.449 3.493 -1.59 -0.62", "N8 -2.563 -0.578 0.561 -1.58 -0.59", "N9 -0.775 2.510 0.565 -1.59 -0.59", "Ga10 -2.382 -0.477 3.915 +1.62 -0.20", "Ga11 -0.778 2.300 3.917 +1.62 -0.20", "Ga12 -2.376 3.240 1.277 +1.62 -0.20", "Ga13 -4.000 0.437 1.275 +1.62 -0.20", "N14 0.813 -0.468 -4.516 -1.62 +0.25", "Ga15 0.819 -0.475 3.916 +1.62 -0.18", "Ga16 -2.402 -2.324 1.277 +1.62 -0.19"]}, "references": {"Cd_Ga(-1)": "One Cd lies on a 4-fold site of Ga, with 4 N at 2.18 Å.", "Sn_Ga(+1)": "One Sn lies on a 4-fold site of Ga, with 4 N at 2.04 to 2.05 Å."}, "primitive_cell_Å": ["3.1839 0.0000 0.0000", "-1.5920 2.7574 0.0000", "0.0000 0.0000 5.1846"], "supercell_matrix": [[3, -1, 1], [-2, -3, 2], [1, -2, -2]], "nearest_image_Å": 12.6}, "run_times": ["r²SCAN relaxation in VASP, with core levels and a triplet's single point, 3 runs (156 atoms): 864 to 1,542 s each on 16 vCPUs (AMD EPYC, Intel Xeon).", "r²SCAN relaxation of the perfect cell in VASP, with core levels (156 atoms): 701 s on 16 vCPUs (AMD EPYC).", "r²SCAN single point in VASP, and its Bader charges in critic2, 4 runs (156 atoms): 389 to 690 s each on 16 vCPUs (AMD EPYC).", "r²SCAN single points without a core hole and with each, in VASP, from a semilocal warm-up, 4 runs (156 atoms): 727 to 2,083 s each on 16 vCPUs (AMD EPYC).", "HSE06 single point without a core hole, in VASP, from a semilocal warm-up, 4 runs (156 atoms): 2,176 to 3,015 s each on 16 vCPUs (AMD EPYC).", "HSE06 single point with a core hole, in VASP, from a semilocal warm-up, 6 runs (156 atoms): 1,786 to 2,903 s each on 16 vCPUs (AMD EPYC, Intel Xeon).", "PBEsol single points without a core hole and with each, in VASP, from a semilocal warm-up, 4 runs (156 atoms): 472 to 1,137 s each on 16 vCPUs (AMD EPYC, Intel Xeon).", "PBEsol single point without a core hole, in VASP, from a semilocal warm-up (156 atoms): 181 s on 16 vCPUs (Intel Xeon)."]}